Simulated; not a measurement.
{"formula": "TbMnO4", "space_group": "I4_1/amd", "property": "relaxed structure and formation energy", "method": {"name": "r²SCAN+U (U = 1.7 eV on Mn)", "program": "our DFT code", "known_error": "On oxides and halides with a U in our tests, it missed measured formation enthalpies by 0.03 eV per atom and volumes by 1% on average. Its competing phases and elements may have used any of our builds. Put on one zero, their energies agreed within 0.13 meV per atom in nine of ten, but about one magnetic run in fifty ended in another state."}, "notes": ["A learned potential took the relaxation's first steps, and DFT finished it. No distortion of lower symmetry was looked for, except any that an order of spins or orbitals brings, so the crystal may be unstable against one.", "The hull is built from a list of measured and predicted phases of these elements, in the same method. Most of those were relaxed by a learned potential and then loosely by DFT, which in a few left the potential's cell as it was.", "The energies of the metals with a U, and of O₂, F₂ and Cl₂, each have a shift that is fitted to measured formation enthalpies.", "The formation energy is relative to hcp Tb (taken without spin, though weak 5d moments would lower that metal by about 20 meV per atom in r²SCAN with 4f frozen), Mn's fitted energy and O₂'s fitted energy.", "Our list of phases has no other structure of this formula, so none was compared.", "Tb is calculated as trivalent, with its 4f electrons held in the core, so their moment and levels are left out. Its PAW file is pslibrary's, regenerated with an added f projector that was set by agreement with VASP.", "Holding 4f in the core leaves false steps in formation energy from one lanthanide to the next. In our tests against measurement, and relative to La₂O₃, the sesquioxides in plain r²SCAN are bound too weakly by 0.4 eV for each Pr, 0.25 for Nd and 0.1 for Sm, and too strongly by up to 0.1 for Tb to Er and 0.2 for Tm. Gd's and Lu's, with 4f in the valence, are 0.15 and 0.2 too weak on that scale. The steps are smaller in alloys. The energy above the hull mostly cancels these steps. A frozen 4f shell overstates the lanthanides' contraction. In our r²SCAN tests against measured cells, insulators' volumes were typically 2% too large with Pr or Nd and 1 to 2% too small with Dy to Tm, against 0.5% too large with Y, La or Lu. Tb's filled 4f level can really lie above the anions' bands, and narrow the gap greatly. Tb₂O₃'s measured optical gap is 3.8 eV (quoted by Gillen et al., arXiv:1208.0503), while in our test HSE06 gave 5.1 with Tb's 4f shell frozen.", "In our tests on oxides, the gap in r²SCAN with a U missed measured ones by 0.5 eV on average, and was about as often too wide as too narrow.", "r²SCAN+U can choose the wrong magnetic order, or give one to a crystal that really has none."], "caution": "Some of these results are doubtful; see the notes after them.", "values": {"formation_energy_eV_per_atom": -2.547, "energy_above_hull_meV_per_atom": 118, "band_gap_eV": 1.74, "gap_is_direct": false, "least_direct_gap_eV": 1.87, "density_g_per_cm3": 5.83, "volume_Å3_per_atom": 13.19, "magnetic_order_without_4f_moments": "antiferromagnetic", "kind_of_order_is_decided_in_this_method": true, "net_moment_without_4f_moments_μB_per_formula_unit": 0.0, "dimensions_of_bonding": 3, "is_polar": false, "nearest_neighbours_Å": {"Mn–O": 1.69, "Tb–O": 2.32}, "neighbours": {"Tb": "8 O (4 at 2.32 and 4 at 2.40 Å)", "Mn": "4 O at 1.69 Å [MnO₄ tetrahedron, angles 99 to 115°]", "O": "1 Mn at 1.69 Å and 2 Tb at 2.32 and 2.40 Å"}, "shortest_distances_of_other_pairs_Å": {"Tb–Mn": 3.11, "Tb–Tb": 3.89, "Mn–Mn": 3.89}, "lowest_mixture_of_other_formulas": [{"formula": "Tb2Mn2O7", "space_group": "Fd-3m", "share_of_atoms": 0.917, "formation_energy_eV_per_atom": -2.907, "structure_is_from": "the Materials Project"}, {"formula": "O2", "share_of_atoms": 0.083}], "energy_above_that_mixture_meV_per_atom": 118}, "structure": {"origin_choice": 2, "cell": {"a": 7.129, "c": 6.227}, "sites": [["Tb", "4a", 0, 0.75, 0.125], ["Mn", "4b", 0, 0.25, 0.375], ["O", "16h", 0, 0.0694, 0.1999]], "relaxed_in": "r²SCAN+U (U = 1.7 eV on Mn)", "before_relaxation": {"source": "a calculated one, made by putting other elements into a structure from the Materials Project or the Crystallography Open Database and relaxing it with the learned potential PET-OMat", "space_group": "I4_1/amd", "origin_choice": 2, "cell": {"a": 7.212, "c": 6.264}, "sites": [["Tb", "4a", 0, 0.75, 0.125], ["Mn", "4b", 0, 0.25, 0.375], ["O", "16h", 0, 0.0695, 0.1983]]}}, "notes_on_the_results": {"notes": ["Through its 8 O, Tb shares edges with 4 Tb and 2 Mn, and corners with 4 Mn. Through its 4 O, Mn shares edges with 2 Tb, and corners with 4 Tb.", "The relaxed crystal is itself among the listed phases, one built by analogy with a form of TbVO₄.", "In rougher runs, whose k-points may differ, another magnetic order lies only 1.3 meV per Mn above the one that is given, and has a gap in r²SCAN+U that is about 0.3 eV narrower.", "Occupations of the d shells' natural orbitals, out of 1 for each spin, with U = 1.7 eV on Mn: Mn, majority 0.99 × 2, 0.48, 0.47 × 2 and minority 0.39 × 2, 0.36, 0.27, 0.25.", "The electrons with a U may settle in several states, and this is the lowest that a search found in this cell.", "The band gap is indirect, from the zone-boundary point k = (1, 0, 0) to Γ. The least direct gap lies at a point near k = (0, 0, 0.76). Here k is in the reciprocal axes of the conventional cell."]}, "run_times": {"relaxation_and_ground_state": ["The learned potential PET-OMat, first guess at the structure, which DFT may not use (12 atoms): 11 s on 4 vCPUs (AMD EPYC).", "Our DFT code, r²SCAN+U single point, 10 runs (spin-polarised): from 5 s (12 atoms, 4×4×4 k-mesh, light settings) to 35 s (48 atoms, 16 k-points, light settings) on 4 vCPUs, summing to 2.9 min.", "Our DFT code, r²SCAN+U search for the lowest filling of the orbitals, 2 runs (12 atoms, 3×3×3 k-mesh, spin-polarised, light settings): 9 to 13 s each on 4 vCPUs (Intel Xeon).", "Our DFT code, r²SCAN+U relaxation (12 atoms, 4×4×4 k-mesh, spin-polarised, 5 steps): 4 s on one H100 GPU.", "Our DFT code, r²SCAN+U single point, 4 runs (light settings): from 8 s (12 atoms, 4×4×4 k-mesh) to 44 s (24 atoms, 32 k-points, spin-polarised) on 4 vCPUs (Intel Xeon), summing to 1.8 min.", "Our DFT code, r²SCAN+U single point with band energies, 3 runs (12 atoms, 256 k-points, spin-polarised): from 26 s (bands at 34 k-points) to 38 s (bands at 27 k-points) on 4 vCPUs, summing to 91 s.", "Together these used 27 vCPU-minutes and 4 s of an H100."]}}